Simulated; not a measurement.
{"formula": "CrRuO4", "space_group": "Cmmm", "property": "magnetic moments under pressure", "method": {"name": "r²SCAN+U (U = 1 eV on Cr), from cells of slightly less and more volume with the shape and atoms relaxed, at 0 K", "program": "dft", "known_error": "In our tests of r²SCAN on three strongly magnetic metals, the net moment's fall with pressure was within 12% of the measured one in two of them, but three times too small in YFe₂, and in 29 crystals whose d ln m/d ln V was 1 or more, another meta-GGA found no magnetic order in half, and typically differed by a factor of two in the rest."}, "notes": ["The remaining notes are on the crystal's structure and ground state.", "r²SCAN+U can choose the wrong magnetic order, or give one to a crystal that really has none."], "caution": "The crystal's structure or ground state is in some doubt; see the notes after the results.", "structure": {"cell": {"a": 6.368, "b": 6.486, "c": 2.945}, "sites": [["Cr", "2a", 0, 0, 0], ["Ru", "2c", 0.5, 0, 0.5], ["O", "4h", 0.1955, 0, 0.5], ["O", "4i", 0, 0.2987, 0]], "relaxed_in": "r²SCAN+U (U = 1 eV on Cr)", "starting_structure": "a calculated one from the Open Quantum Materials Database"}, "values": {"log_moment_slope_with_log_volume": 1.2, "hydrostatic_bulk_modulus_GPa": 230}, "ground_state": {"method": "r²SCAN+U", "program": "dft", "energy_above_hull_meV_per_atom": 7, "magnetic_order": "ferrimagnetic"}, "notes_on_the_results": {"notes": ["With 2% less and more volume (steps of 0.02 in ln V), and the shape and atoms relaxed, in the same magnetic order, the pressure changes by +4.83 and −4.36 GPa, which is a bulk modulus of 230 GPa. Each 1% of volume changes a by 0.31%, b by 0.39% and c by 0.30%.", "The integral of the spin density's size, which is 0.83 μB per atom, changes by −2.44% when squeezed and by +2.38% when stretched, so d ln m/d ln V is 1.20. The net moment changes by +0.034 and −0.032 μB per formula unit.", "The remaining notes are on the crystal's structure and ground state.", "The crystal comes out as a metal with its U, which suits insulators: a U favours moments, and an order of charges or orbitals that would open a gap can be missed.", "The ground state leaves out spin–orbit coupling, which is strong on Ru, and can change or remove the moments, and with them the order and any gap."]}, "run_times": {"this_property": ["r²SCAN+U relaxation in a fixed cell, 6 runs (6 atoms, 1,440 k-points, spin-polarised): from 8 s (2 steps) to 27 s (3 steps) on 16 vCPUs, summing to 94 s."]}}